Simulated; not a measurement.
{"formula": "Ba3Al10GeO20", "space_group": "C2/m", "property": "refractive index and optical absorption", "method": {"name": "r²SCAN by independent particles, moved to HSE06's gap, without excitons, local fields, phonons or spin–orbit coupling", "program": "dft", "known_error": "In our tests on 54 crystals with direct gaps over 1.2 eV, it missed the refractive index measured below the gap by 3% on average, while Abbe numbers were about a quarter too high, and absorption near the edge was often only half the measured."}, "notes": ["The onsets share the error of HSE06's gap. In our tests on 19 crystals other than halides to which it gave over 6 eV, HSE06 missed the measured gap, mostly an edge of absorption, by 0.65 eV on average, and was usually too narrow.", "The remaining notes are on the crystal's structure and ground state.", "The gap in r²SCAN is typically 20 to 30% too narrow, by our tests."], "values": {"refractive_index_at_long_wavelengths": 1.7, "electronic_permittivity": 2.89, "refractive_index_at_589_nm": 1.72, "refractive_index_at_589_nm_by_polarisation": {"along b": 1.71, "at 8° from a": 1.71, "nearly perpendicular to the ab plane": 1.73}, "birefringence_at_long_wavelengths": 0.02, "birefringence_at_589_nm": 0.021, "abbe_number": 65, "onset_of_direct_absorption_at_1_per_μm_eV": 6.72, "onset_above_band_gap_eV": 0.45, "onset_of_direct_absorption_at_10_per_μm_eV": 7.55, "direct_absorption_at_589_nm_per_μm": 0, "efficiency_of_an_ideal_solar_cell_0.5_μm_thick_by_direct_absorption_percent": 0.0}, "structure": {"cell": {"a": 15.6, "b": 11.344, "c": 4.956, "beta": 107.66}, "sites": [["Ba", "2a", 0, 0, 0], ["Ba", "4i", 0.2785, 0, 0.2527], ["Al", "4h", 0, 0.366, 0.5], ["Al", "8j", 0.1359, 0.2888, 0.1656], ["Al", "8j", 0.1466, 0.14, 0.6609], ["Ge", "2b", 0, 0.5, 0], ["O", "4i", 0.1056, 0, 0.5364], ["O", "4i", 0.4376, 0, 0.6157], ["O", "8j", 0.0693, 0.3809, 0.8922], ["O", "8j", 0.0855, 0.2569, 0.4387], ["O", "8j", 0.138, 0.1526, 0.0039], ["O", "8j", 0.2392, 0.3572, 0.3091]], "relaxed_in": "r²SCAN", "starting_structure": "a guess, made by putting other elements into another crystal's structure, and relaxing or resizing it with learned potentials"}, "ground_state": {"method": "r²SCAN", "program": "dft", "energy_above_hull_meV_per_atom": 0, "magnetic_order": "none"}, "notes_on_the_results": {"notes": ["Every transition is moved up by 1.02 eV, which makes the least direct gap 6.38 eV, as in HSE06. The band gap in HSE06 is 6.27 eV, and without phonons nothing is absorbed between the two.", "The transition across r²SCAN's least direct gap, at Γ, is weak: its Kane energy 2|p|²/m is 0.32 eV, as a mean over polarisations. The first transition at that point whose mean Kane energy is 1 eV or more lies 0.54 eV higher.", "Direct absorption that is under 1 per μm, but can still matter in a thick piece, begins at the least direct gap of 6.38 eV.", "Some polarisation reaches 1 per μm at 6.67 eV, and at 6.90 eV all of them do, a spread of 0.23 eV. The first polarisation lies perpendicular to the bc plane and the last at 31° from c, 58° apart.", "Up to 13 eV, the mean ε₂, smoothed, has a peak of 3.2 at 9.5 eV."]}, "run_times": {"this_property": ["HSE06 single point with band energies (34 atoms, 18 k-points, bands at 4 k-points): 30 s on 16 vCPUs (AMD EPYC).", "r²SCAN single point with independent-particle optics, 2 runs (34 atoms, 40 k-points): 12 s (1 k-point for the optics, 76 empty bands) and 3.6 min (109 empty bands) on 16 vCPUs (AMD EPYC).", "Together these used 69 vCPU-minutes."]}}